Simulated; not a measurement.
{"formula": "TiV2As3", "space_group": "Pmc2_1", "property": "relaxed structure and formation energy", "method": {"name": "r²SCAN", "program": "dft", "known_error": "On magnetic metals in our tests, it missed measured formation enthalpies by 0.08 eV per atom and volumes by 2% on average. Its competing phases and elements may have used any of our builds. Put on one zero, their energies agreed within 0.13 meV per atom in nine of ten, but about one magnetic run in fifty ended in another state."}, "notes": ["A learned potential took the relaxation's first steps, and DFT finished it. No distortion of lower symmetry was looked for, except any that an order of spins or orbitals brings, so the crystal may be unstable against one.", "The hull is built from a list of measured and predicted phases of these elements, in the same method. Most of those were relaxed by a learned potential and then loosely by DFT, which in a few left the potential's cell as it was.", "In our tests the cohesive energies of 22 transition metals missed by 0.4 eV per atom on average, and a compound carries its elements' errors in proportion.", "The states at the Fermi level are averaged over about 0.1 eV.", "A label such as V1 counts that element's sites, in the structure's order.", "The formation energy is relative to ω-Ti (lower in r²SCAN than its usual form), bcc V and black As (not its usual form).", "Our list of phases has no other structure of this formula, so none was compared.", "r²SCAN can give a metal moments that are too large, or that the real one lacks, and can choose the wrong order."], "structure": {"cell": {"a": 3.394, "b": 9.7, "c": 5.966}, "sites": [["Ti", "2a", 0, 0.1133, 0], ["V", "2a", 0, 0.2213, 0.4855], ["V", "2b", 0.5, 0.4694, 0.4977], ["As", "2a", 0, 0.3817, 0.7943], ["As", "2b", 0.5, 0.0674, 0.6716], ["As", "2b", 0.5, 0.2876, 0.1903]], "relaxed_in": "r²SCAN", "before_relaxation": {"source": "a calculated one from the Alexandria database", "space_group": "Pmc2_1", "cell": {"a": 3.389, "b": 9.624, "c": 5.904}, "sites": [["Ti", "2a", 0, 0.1101, 0], ["V", "2a", 0, 0.2262, 0.4928], ["V", "2b", 0.5, 0.4603, 0.5028], ["As", "2a", 0, 0.3866, 0.8036], ["As", "2b", 0.5, 0.068, 0.6653], ["As", "2b", 0.5, 0.2866, 0.1931]]}}, "values": {"formation_energy_eV_per_atom": -0.696, "energy_above_hull_meV_per_atom": 96, "cohesive_energy_eV_per_atom": 4.47, "band_gap_eV": 0.0, "states_at_fermi_level_per_eV_per_atom": 0.26, "unenhanced_sommerfeld_coefficient_mJ_per_K2_per_mol_of_atoms": 0.62, "density_g_per_cm3": 6.33, "volume_Å3_per_atom": 16.36, "magnetic_order": "antiferromagnetic", "kind_of_order_is_decided_in_this_method": true, "net_moment_μB_per_formula_unit": 0.0, "dimensions_of_bonding": 3, "is_polar": true, "nearest_neighbours_Å": {"V–As": 2.41, "Ti–As": 2.63}, "neighbours": {"Ti": "7 As (2 at 2.63, 4 at 2.65 and 1 at 2.88 Å), 3 V (1 at 3.08, 1 at 3.24 and 1 at 3.25 Å) and 2 Ti at 3.39 Å", "V1": "5 As (1 at 2.41, 2 at 2.52 and 2 at 2.53 Å), 2 V at 2.95 Å and 3 Ti (1 at 3.08, 1 at 3.24 and 1 at 3.25 Å) [VAs₅ square pyramid]", "V2": "6 As (3 at 2.54, 2 at 2.60 and 1 at 2.62 Å) and 4 V (2 at 2.95 and 2 at 3.04 Å) [VAs₆ octahedron, angles 72 to 105°]", "As1": "5 V (1 at 2.41, 2 at 2.54 and 2 at 2.60 Å) and 1 Ti at 2.88 Å", "As2": "2 V at 2.52 Å and 4 Ti (2 at 2.63 and 2 at 2.65 Å)", "As3": "4 V (2 at 2.53, 1 at 2.54 and 1 at 2.62 Å) and 2 Ti at 2.65 Å"}, "lowest_mixture_of_other_formulas": [{"formula": "VAs", "space_group": "Cmcm", "share_of_atoms": 0.667, "formation_energy_eV_per_atom": -0.658, "structure_is_from": "the Materials Project"}, {"formula": "TiAs", "space_group": "P6_3/mmc", "share_of_atoms": 0.333, "formation_energy_eV_per_atom": -1.06, "structure_is_from": "the Materials Project"}], "energy_above_that_mixture_meV_per_atom": 96}, "notes_on_the_results": {"notes": ["Through its 7 As, Ti shares faces with 2 Ti and 1 V, edges with 2 Ti and 4 V, and corners with 4 Ti and 10 V. Through its 5 As, V1 shares a face with 1 Ti, edges with 2 Ti and 4 V, and corners with 6 Ti and 4 V (V–As–V 122 to 137°). Through its 6 As, V2 shares faces with 2 V, edges with 2 Ti and 4 V, and corners with 4 Ti and 8 V (V–As–V 122 to 137°).", "It has no gap, as the valence and conduction bands overlap, by at least 0.24 eV."]}, "run_times": {"relaxation_and_ground_state": ["The learned potential PET-OMat, first guess at the structure, which DFT may not use (12 atoms): 12 s on 4 vCPUs (Intel Xeon).", "r²SCAN single point, 2 runs (12 atoms): 20 s (240 k-points, light settings) and 36 s (48 k-points, spin-polarised) on 4 vCPUs (Intel Xeon).", "r²SCAN single point, 34 runs (spin-polarised): from 10 s (12 atoms, 240 k-points, light settings) to 2.3 min (24 atoms, 240 k-points) on 16 vCPUs, summing to 25 min.", "r²SCAN relaxation (12 atoms, 210 k-points, spin-polarised, 7 steps): 3.8 min on 16 vCPUs (AMD EPYC).", "r²SCAN relaxation, 6 runs (spin-polarised): from 38 s (12 atoms, 192 k-points, 5 steps) to 2.0 min (24 atoms, 96 k-points, 7 steps) on 16 vCPUs, summing to 8.6 min.", "r²SCAN single point with band energies, 3 runs (24 atoms, 240 k-points, spin-polarised): from 64 s (bands at 27 k-points) to 1.9 min (bands at 141 k-points) on 16 vCPUs (AMD EPYC), summing to 4.7 min.", "Together these used 11 vCPU-hours."]}}